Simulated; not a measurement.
{"formula": "CsLiCl2", "space_group": "C2/c", "property": "band gap under pressure", "method": {"name": "r²SCAN+rVV10, from cells of slightly less and more volume with the shape and atoms relaxed, at 0 K", "program": "dft", "known_error": "In our tests of r²SCAN on nine mostly stiff crystals without moments, the gap's dE/d ln V was on average 1.0 eV from the measured one and its dE/dP 7 meV per GPa, though a soft crystal's error per GPa can be many times that."}, "notes": ["The remaining notes are on the crystal's structure and ground state.", "The gap of a halide in r²SCAN+rVV10 is typically 25 to 35% too narrow, by our tests."], "structure": {"cell": {"a": 7.164, "b": 13.422, "c": 9.691, "beta": 97.26}, "sites": [["Cs", "8f", 0.2216, 0.0983, 0.4364], ["Li", "8f", 0.2409, 0.1974, 0.8665], ["Cl", "4e", 0, 0.3168, 0.25], ["Cl", "4e", 0, 0.8969, 0.25], ["Cl", "8f", 0.2004, 0.3677, 0.9081]], "relaxed_in": "r²SCAN+rVV10", "starting_structure": "a calculated one from the Materials Project"}, "values": {"gap_slope_with_pressure_meV_per_GPa": 229, "gap_slope_with_log_volume_eV": -3.89, "least_direct_gap_slope_with_log_volume_eV": -3.89, "hydrostatic_bulk_modulus_GPa": 17.0}, "ground_state": {"method": "r²SCAN+rVV10", "program": "dft", "energy_above_hull_meV_per_atom": 2, "band_gap_eV": 5.94, "magnetic_order": "none"}, "notes_on_the_results": {"notes": ["With 2% less and more volume (steps of 0.02 in ln V), and the shape and atoms relaxed, the pressure changes by +0.36 and −0.32 GPa, which is a bulk modulus of 17.0 GPa. Each 1% of volume changes a by 0.28%, b by 0.51% and c by 0.22%, and the angles too.", "The r²SCAN+rVV10 gap changes by +79 meV when squeezed and by −77 meV when stretched, so dE/d ln V is −3.89 eV and dE/dP is 228.6 meV per GPa.", "The gap stays direct, so the least direct gap has nearly the same slope."]}, "run_times": {"this_property": ["r²SCAN+rVV10 relaxation in a fixed cell, 7 runs (16 atoms, 96 k-points): from 12 s (1 step) to 24 s (4 steps) on 16 vCPUs (AMD EPYC), summing to 1.9 min.", "r²SCAN+rVV10 single point with band energies, 3 runs (16 atoms, 24 k-points, bands at 50 k-points): 9 to 10 s each on 16 vCPUs (AMD EPYC), summing to 28 s.", "Together these used 39 vCPU-minutes."]}}